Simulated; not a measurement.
{"formula": "K3LuSb2", "space_group": "Ibam", "property": "lattice thermal conductivity", "of": {"temperature_K": 600}, "method": {"name": "the phonons' Boltzmann equation with three-phonon, four-phonon and isotope scattering, and wave-like tunnelling between branches, on forces from r²SCAN+rVV10", "program": "The DFT code, phono3py 4.13 and FourPhonon 1.3, with our own scripts for the force constants", "known_error": "In our tests near 300 K, some in PBEsol, crystals that were too anharmonic for this method or had imaginary modes came out at 0.3 to 4 times the measured value."}, "notes": ["The crystal is taken as perfectly ordered, and any mixing of its elements on one kind of site, as in a solid solution, would usually lower the conductivity, and greatly if their masses differ widely.", "An element's sites are numbered in the order in which the structure lists them.", "Wavevectors q are in the reciprocal axes of the conventional cell.", "The values leave out spin–orbit coupling.", "The remaining notes are on the crystal's structure and ground state.", "The gap in r²SCAN+rVV10 is typically 20 to 30% too narrow, by our tests."], "caution": "Some of these results are doubtful; see the notes after them.", "values": {"conductivity_W_per_m_K": null}, "structure": {"cell": {"a": 8.213, "b": 16.165, "c": 7.328}, "sites": [["K", "4a", 0, 0, 0.25], ["K", "8j", 0.2138, 0.315, 0], ["Lu", "4b", 0.5, 0, 0.25], ["Sb", "8j", 0.199, 0.6033, 0]], "relaxed_in": "r²SCAN+rVV10", "starting_structure": "a guess, made by putting other elements into another crystal's structure, and relaxing or resizing it with learned potentials"}, "ground_state": {"method": "r²SCAN+rVV10", "program": "dft", "energy_above_hull_meV_per_atom": 1, "magnetic_order": "none"}, "notes_on_the_results": {"notes": ["The conductivity isn't settled, since in displacements as large as thermal motion's at 600 K the cubic forces are 32.1% of the harmonic ones, and we trust force constants of the lattice at rest only up to 30%. The fitted force constants give no imaginary phonon.", "Its phonons' widths are on average 9.3% of their frequencies, where we trust this perturbation theory only up to 8%. The solution itself came to 0.42 W/(m K), as a mean over directions. That and the figures below may be far off, and count as no values. In our tests, crystals that were too anharmonic mostly came out at 0.4 to 0.9 times their measured conductivities, but CuI at 4 times. The force constants were fitted to the forces in 118 randomly displaced supercells, with Born charges found by perturbation theory with r²SCAN.", "By direction, the solution came to 0.36 W/(m K) along a, 0.36 along b and 0.54 along c.", "The heat capacity is 1.02 MJ/(m³ K). In displacements as large as classical thermal motion's, the cubic forces are 32% of the harmonic ones. The strongest bonds set that figure, which says little of a loosely held atom. Over all the modes, most of which carry little heat, the phonons' widths are on average 9.3% of their frequencies. Four-phonon collisions make 20% of the scattering of those that carry the heat.", "Half of the heat is carried by phonons below 23 cm⁻¹, and nine tenths below 81, in a spectrum that reaches 166. Half is carried by free paths of over 6.4 nm, in modes that hold 1.2% of the heat capacity. Half is carried by phonons that are faster than 1.4 km/s, and half by those that live longer than 4.2 ps. These medians follow whichever modes still carry the heat, so more scattering can raise them.", "By frequency, in steps of 20 cm⁻¹ from zero, the shares of the heat are 44, 32, 8, 6, 3 and 2%, with 5% above 120. By branch, counted from the lowest at each wavevector, the first 6 carry 24, 26, 24, 4, 1 and 1%, and the other 30 together 19%.", "These are the 8 modes with the largest shares of the heat on this mesh of 810 wavevectors, each with its number of equivalent wavevectors, its frequency, speed and lifetime, and their joint share: branch 3 at q = (0, 1/5, 0), ×2, 12 cm⁻¹, 2.8 km/s, 38 ps, 3.5%; branch 2 at q = (1/9, 0, 0), ×2, 7 cm⁻¹, 1.6 km/s, 59 ps, 1.9%; branch 3 at q = (1/9, 1/5, 0), ×4, 16 cm⁻¹, 2.5 km/s, 12 ps, 1.7%; branch 2 at q = (1/9, 1/5, 0), ×4, 9 cm⁻¹, 1.5 km/s, 34 ps, 1.6%; branch 3 at q = (1/9, 1/5, 1/9), ×8, 21 cm⁻¹, 2.5 km/s, 5.9 ps, 1.6%; branch 2 at q = (0, 0, 1/9), ×2, 8 cm⁻¹, 1.6 km/s, 39 ps, 1.5%; branch 1 at q = (0, 1/5, 0), ×2, 6 cm⁻¹, 1.4 km/s, 66 ps, 1.5%; branch 1 at q = (1/9, 1/5, 1/9), ×8, 11 cm⁻¹, 1.3 km/s, 19 ps, 1.4%. The modes nearest Γ also stand for the longer waves that the mesh misses, so their shares, and those of the lowest frequencies, depend on the mesh. The four-phonon rates are sampled at random, so the lifetime and share of a mode that is scattered mostly that way can be far off.", "It would be 19% higher without four-phonon scattering, the same with one isotope of each element, and 1% lower by relaxation times, which treat every collision as resisting the flow. Tunnelling between modes gives 31% of it, or 0.13 W/(m K), which is left out of the shares of the heat above. Our own correction for the longest sound waves, which phono3py's mesh samples poorly, gives 8% of the conductivity. In grains of 100 nm, whose walls scatter every phonon, it is 0.38 W/(m K), or 90% as much. That includes 0.13 W/(m K) of tunnelling, which was calculated again with the walls' scattering added to the modes' widths. Of the heat in those grains, tunnelling aside, half is carried below 26 cm⁻¹ and nine tenths below 89, and the lowest three branches carry 69%. With tunnelling, the conductivity within such a grain is 0.32 W/(m K) along a, 0.31 along b and 0.50 along c. Tunnelling isn't calculated again for the mean values without four-phonon scattering and with one isotope of each element, but is held at 0.13 W/(m K).", "By the fitted force constants, the lowest optical mode at Γ is 38 cm⁻¹, with 53% of its kinetic energy on K (51% on K2), 33% on Sb and 15% on Lu; and the lowest mode of the waves that double the cell, at q = (1/2, 1/2, 0), is 12 cm⁻¹, with 56% of its kinetic energy on K (34% on K2 and 21% on K1) and 44% on Sb. Under 40 cm⁻¹ the fit can be off by tens of cm⁻¹, and can hide a weak instability. A mode can be low because its atoms are heavy, so these shares needn't show which atom is held most loosely.", "At 600 K its phonons are strongly damped. Heat then also shifts their frequencies, which is left out, and can change the value by a third or more.", "In its harmonic spectrum, by frozen waves, a mode at Γ or on the zone's boundary is too soft, beside the calculation's noise, to be sure of its frequency or that it's real."]}, "run_times": {"this_property": ["Drawing of randomly displaced supercells: 1 s on 4 vCPUs (AMD EPYC).", "r²SCAN+rVV10 single point, 122 runs: from 10 s (36 atoms, 4 k-points) to 2.2 min (60 atoms, 12 k-points) on 16 vCPUs (Intel Xeon), summing to 69 min.", "r²SCAN DFPT permittivity and Born charges with their ground state (12 atoms, 32 k-points, further k-points of its own for the field's response): 42 s on 16 vCPUs (Intel Xeon).", "phono3py and FourPhonon, phonon Boltzmann transport with three-phonon scattering and randomly sampled four-phonon processes, after a fit of force constants to given forces (12 atoms, 810 three-phonon q-points): 5.3 min on 16 vCPUs (AMD EPYC).", "Together these used 20 vCPU-hours."]}}